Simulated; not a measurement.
{"formula": "Fr2CuScCl6", "space_group": "Fm-3m", "property": "spin–orbit splittings at the band edges", "method": {"name": "r²SCAN with spin–orbit coupling", "program": "dft", "known_error": "In our tests on 11 semiconductors with no atom heavier than tellurium, r²SCAN's split-off energies were typically 5% under the measured ones (in Carrier and Wei, arXiv:cond-mat/0403409), while its gaps are usually too narrow, and its spin splittings have had only one test against measurement (Sakano et al., arXiv:1205.3005)."}, "notes": ["The bands, and so the gap, were made self-consistent with spin–orbit coupling, with no atom moved.", "The crystal has an inversion, which with time reversal keeps every level twofold, so no band's spins are split.", "Coordinates of k are in the reciprocal axes of the conventional cell.", "The remaining notes are on the crystal's structure and ground state.", "Nearly all the compounds of Fr from which the hull is built are copies of like elements' compounds, so a missing competing phase is likelier than usual.", "r²SCAN binds monovalent Cu in halides too weakly against divalent Cu and the metal, by 0.3 to 0.5 eV for each Cu atom in our tests against measurement. So it makes the real CuCl, CuBr and CuI unstable, and halides with less Cu too stable.", "r²SCAN+rVV10 puts Cu's and Ag's filled d levels too high, so such a compound's gap is typically 1 to 2 eV too narrow, and can close."], "structure": {"cell": {"a": 10.168}, "sites": [["Fr", "8c", 0.25, 0.25, 0.25], ["Cu", "4a", 0, 0, 0], ["Sc", "4b", 0.5, 0.5, 0.5], ["Cl", "24e", 0.2528, 0, 0]], "relaxed_in": "r²SCAN+rVV10", "starting_structure": "a guess, made by putting other elements into another crystal's structure, with its cell estimated from like compounds, by learned potentials and a fit to DFT's volumes"}, "values": {"r²SCAN_gap_without_the_coupling_eV": 2.09, "r²SCAN_gap_with_the_coupling_eV": 2.06, "valence_top_at": "L", "conduction_bottom_at": "near k = (0.88, 0, 0)", "valence_spin_splitting_meV": 0, "valence_spin_splitting_coefficient_α_eV_Å": 0, "conduction_spin_splitting_meV": 0, "conduction_spin_splitting_coefficient_α_eV_Å": 0}, "ground_state": {"method": "r²SCAN+rVV10", "program": "dft", "energy_above_hull_meV_per_atom": 32, "magnetic_order": "none"}, "notes_on_the_results": {"notes": ["Without the coupling, neither edge is a threefold level that lies clear of the other bands, so no split-off energy is given."]}, "run_times": {"this_property": ["r²SCAN single point, 2 runs (10 atoms): 11 s (4×4×4 k-mesh) and 21 s (6×6×6 k-mesh) on 4 vCPUs (Intel Xeon).", "r²SCAN single point with band energies, 2 runs (10 atoms, 4×4×4 k-mesh): 14 s (bands at 7 k-points) and 20 s (bands at 20 k-points) on 4 vCPUs (Intel Xeon).", "r²SCAN+SOC single point with band energies (10 atoms, 4×4×4 k-mesh, with a search for the band edges over many further k-points): 1.7 min on 16 vCPUs (Intel Xeon).", "Together these used 31 vCPU-minutes."]}}